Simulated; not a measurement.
{"step": "Ti(N(CH3)2)2Cl* + AlH3Cl* → TiH(N(CH3)2)2Cl* + AlH2Cl*", "face": "γ-TiAl(110)", "about": "Part of a network of reactions for the thermal atomic layer deposition of TiAl on itself. The slab was cut from the crystal at rev-vdW-DF2's lattice (a = 2.808, c = 4.064 Å), and is 8.4 Å thick, with its lowest 57% of atoms held and Al outermost. Its indices are those of the usual four-atom cell, whose a is √2 times that one. In rev-vdW-DF2 it had the lowest surface energy, by only 1 to 3%, of 8 endings of 5 low-index faces that aren't polar, each in its smallest cell, at chemical potentials midway between those of the film's equilibria with its two neighbouring solids. In rev-vdW-DF2's tests of this slab with Cl, CO and an adatom, a finer k-mesh than the energies' moved an energy of adsorption by up to 0.02 eV (1.3%), a wider cell (where the site was the same) by 0.02 eV (1.4%), and more held layers by 0.09 eV (6.0%), where the percentages are of those energies' mean size. The film is taken to be this form of the crystal, though it may grow in another, or be amorphous. The clean slab has no moment in rev-vdW-DF2, but r²SCAN+rVV10 has a magnetic state that is 5 meV an atom lower, which isn't used.", "method": "Plane-wave PAW DFT in our DFT code. rev-vdW-DF2 made the structures and vibrations, from starts that learned potentials proposed, and r²SCAN+rVV10, optB88-vdW and RPBE are single points on those structures. optB88-vdW is close kin to rev-vdW-DF2, so their agreement shows little, and RPBE has no dispersion, so it binds large fragments too weakly. A star marks what is adsorbed. Each fragment is alone in its cell on a clean face, where a film that grows is crowded and rough. Energies are electronic, with no zero-point energy unless they say so. The slab is Al64Ti48, with its lowest 64 atoms held, in a cell of 1.83 nm² by 27.5 Å, with a dipole correction. Its k-mesh is 2×2 shifted for structures and 2×2 shifted for energies, which are extrapolated from a Gaussian smearing of 0.2 eV. Each energy had a search for lower electronic states. rev-vdW-DF2's also tested for a magnet, and the other methods have spin only where it found one. Wavenumbers are with the slab held still, so by the reduced mass the stretch of a bond to one of its atoms is too low, by up to about half where that atom is much the lighter. Reactants and products are each at their lowest found, and apart, from runs that aren't among those timed here. Atoms count as bonded within 1.22 times the sum of their covalent radii plus 0.1 Å, and hollows of different stacking aren't told apart.", "search": "The learned potential PET-MAD began 18 scans and 40 guesses with the bonds half made, and refined the lowest, which it also tried at 24 other places. Another learned potential climbed from 32 copies of the lowest tops. DFT tried 4 of the lowest paths, and a lower one may exist. Moves between sites and conformers are taken to be faster than the step. One calculator jumped between all these structures, which is the likely cause of any warning on its trajectory's energy.", "known_errors": ["Against 15 barriers of small molecules on Ru, Rh, Ir and NiAl, derived from measurements (three are those of functionals that match molecular beams, one of them RPBE), the mean absolute error was 0.41 eV (46% of the mean size) in rev-vdW-DF2, 0.50 (55%) in r²SCAN+rVV10, 0.35 (39%) in optB88-vdW and 0.16 (18%) in RPBE. On average rev-vdW-DF2 put the 7 from the gas 0.56 eV (77%) too low, the 5 splittings on the surface 0.29 eV (31%) too low and the 3 recombinations 0.28 eV (22%) too high. In rev-vdW-DF2, 29 differences between them of over 0.2 eV (0.87 on average) were 58% off, and 86% had the right sign. So rev-vdW-DF2 missed our pass mark (0.2 eV and 25%, with differences under 50% off and 85% right in sign). RPBE met it. Trends between faces are barely tested. No measured case had a halogen, a precursor or a large ligand, or was on Mo or a silicide.", "In all 26 whole reactions that were checked against tabulated enthalpies (of metal halides, carbonyls and RuO₄), all four methods put the way from the gaseous precursor to the film too far uphill, by a mean 1.6 to 1.9 eV a molecule (47% to 57% of the mean size). Their spread doesn't show this error, and how it's shared among the steps is unknown.", "A random 162 steps were searched again on PET-MAD alone, about three times as hard and from another seed. In rev-vdW-DF2 its top was over 0.1 eV lower (about 14% of a typical barrier) in 24, and that much higher in 11. Only 10 of the lower ones were converged saddles that lead to the products, and those were at most 0.5 eV lower.", "As a test of the program alone, VASP made r²SCAN+rVV10 single points on the same structures for 1099 steps of smaller fragments without spin. Its barriers differed from our DFT code's by a mean 0.004 eV (0.6% of their mean size), and by at most 0.03."], "outcome": "The top is a saddle that was converged on DFT's forces, with a negative curvature along its mode. DFT relaxations from its two sides gave the structures before and after it. Those could stop at 0.05 eV/Å, so either may be a shelf and no true minimum.", "top_above_the_reactants_eV": {"rev-vdW-DF2": 0.34, "r²SCAN+rVV10": 0.36, "optB88-vdW": 0.37, "RPBE": 0.38, "range": "0.04 eV, 11% of their mean size (0.03 eV without RPBE)"}, "reaction_energy_eV": {"rev-vdW-DF2": -0.21, "r²SCAN+rVV10": -0.19, "optB88-vdW": -0.17, "RPBE": -0.07, "range": "0.14 eV, 87% of their mean size (0.04 eV without RPBE)", "signs": "agree"}, "rates": {"about": "By transition-state theory, at kT/h over the highest in free energy of the top and the two sides, with no tunnelling, diffusion or count of equivalent paths. Where two fragments meet, a constant is per site, and is to be multiplied by both coverages. The adsorbate's atoms vibrate harmonically on a rigid slab, with imaginary modes and those under 50 cm⁻¹ raised to that, which understates the entropy of what is loosely bound.", "°C": [200, 300, 400], "forward": {"rev-vdW-DF2_zero_point_change_to_the_top_eV": -0.04, "rev-vdW-DF2_prefactor_over_the_top_at_300_°C_per_s": "6.2e+12", "log10_rate_constant_per_s": {"rev-vdW-DF2": [9.6, 10.2, 10.6], "r²SCAN+rVV10": [9.3, 10.0, 10.4], "optB88-vdW": [9.3, 9.9, 10.4], "RPBE": [9.1, 9.8, 10.3], "range": [0.5, 0.4, 0.3], "range_without_RPBE": [0.3, 0.3, 0.2]}}, "backward": {"rev-vdW-DF2_zero_point_change_to_the_top_eV": -0.07, "rev-vdW-DF2_prefactor_over_the_top_at_300_°C_per_s": "8.8e+12", "log10_rate_constant_per_s": {"rev-vdW-DF2": [7.8, 8.7, 9.4], "r²SCAN+rVV10": [7.6, 8.6, 9.3], "optB88-vdW": [7.8, 8.8, 9.4], "RPBE": [8.8, 9.6, 10.1], "range": [1.2, 1.0, 0.8], "range_without_RPBE": [0.2, 0.2, 0.1]}}}, "in_rev-vdW-DF2": {"apart": {"Ti(N(CH3)2)2Cl*": "Ti to 4 Al and 1 Ti; N to 1 Al (×2)", "AlH3Cl*": "Al to 4 Al and 1 Ti; H to 2 Ti; H to 1 Al (×2)", "AlH2Cl*": "Al to 4 Al and 1 Ti; H to 1 Al and 2 Ti; H to 1 Al", "TiH(N(CH3)2)2Cl*": "Ti to 4 Al and 1 Ti; N to 1 Al (×2); H to 1 Al and 2 Ti"}, "along_the_path": {"before": {"eV_against_the_top_on_the_structures_mesh": -0.27, "parting_Al21–H23_Å": 1.77, "forming_Ti1–H23_Å": 3.35, "bonded": "Ti to 4 Al and 1 Ti; N to 1 Al; Cl to 1 Al; Al to 4 Al and 1 Ti; H to 1 Al (×2); H to 1 Al and 2 Ti"}, "top": {"eV_against_the_top_on_the_structures_mesh": 0.0, "parting_Al21–H23_Å": 2.44, "forming_Ti1–H23_Å": 2.49, "bonded": "Ti to 4 Al and 1 Ti; N to 1 Al; Cl to 1 Al; Al to 4 Al and 1 Ti; H to 1 Al (×2); H to 1 Al and 2 Ti"}, "after": {"eV_against_the_top_on_the_structures_mesh": -0.14, "parting_Al21–H23_Å": 3.15, "forming_Ti1–H23_Å": 1.92, "bonded": "Ti to 4 Al and 1 Ti; N to 1 Al; Cl to 1 Al; Al to 4 Al and 1 Ti; H to 1 Al (×2); H to 1 Al and 2 Ti"}}, "at_the_top": {"bonds_to_the_slab_Å": {"Ti1–Al(s)": [2.88, 2.93, 3.01, 3.01], "Ti1–Ti(s)": [2.91], "N6–Al(s)": [1.98], "Cl20–Al(s)": [2.43], "Al21–Ti(s)": [2.67], "Al21–Al(s)": [2.79, 2.84, 2.89, 2.95], "H23–Al(s)": [1.68], "H24–Ti(s)": [1.85, 1.86], "H24–Al(s)": [1.89], "H25–Al(s)": [1.8]}, "own_bonds_Å": {"Ti1–N6": 2.19, "C2–N6": 1.48, "N6–C7": 1.48, "Ti1–N15": 1.9, "C11–N15": 1.45, "N15–C16": 1.46, "Ti1–Cl20": 2.41, "Al21–Cl22": 2.15, "Al21–H25": 1.79}, "bader_charge_e": -2.45, "bader_charges_e": {"Ti1": 1.46, "C2": 0.3, "N6": -1.35, "C7": 0.29, "C11": 0.33, "N15": -1.1, "C16": 0.31, "Cl20": -0.76, "Al21": 1.22, "Cl22": -0.82}, "work_function_eV": {"clean": 4.27, "with_it": 4.11}, "d_band_centre_of_the_bonded_atoms_when_clean_eV": 1.13, "largest_move_of_a_slab_atom_Å": 0.32, "wavenumbers_cm-1": "481i 53 56 67 72 77 90 98 122 128 136 148 164 176 177 194 202 216 226 248 259 271 295 300 303 332 366 419 475 480 556 596 606 624 885 903 1013 1031 1045 1066 1071 1087 1097 1125 1128 1164 1197 1228 1284 1342 1379 1384 1401 1405 1411 1416 1423 1427 1434 1436 1451 1458 1527 2865 2877 2884 2893 2915 2926 2935 2953 2963 2992 2996 3014", "structure_Å": "Ti1 0.00 0.00 1.69; C2 2.25 1.84 2.87; H3 1.64 2.64 2.43; H4 3.31 2.16 2.82; H5 1.99 1.73 3.94; N6 2.06 0.57 2.14; C7 2.90 -0.45 2.81; H8 2.56 -0.63 3.85; H9 3.95 -0.12 2.85; H10 2.86 -1.41 2.27; C11 -2.19 1.91 2.90; H12 -2.55 2.11 1.88; H13 -2.99 1.38 3.45; H14 -2.01 2.88 3.41; N15 -0.98 1.12 2.87; C16 -0.54 0.78 4.23; H17 -0.28 1.69 4.80; H18 0.34 0.12 4.22; H19 -1.34 0.24 4.77; Cl20 0.20 -2.27 2.48; Al21 -4.57 -1.74 1.39; Cl22 -5.19 -0.87 3.25; H23 -2.27 -1.01 1.73; H24 -3.62 -2.81 -0.16; H25 -4.35 -3.47 1.83; Ti(s) 0.06 -0.01 -1.22; Al(s) -2.25 -0.78 0.07; Al(s) 0.14 2.48 0.00; Al(s) 0.00 -2.53 0.07; Al(s) 2.40 0.78 0.20; Ti(s) -4.60 -1.71 -1.28; Al(s) -4.71 -4.29 0.27; Al(s) -6.96 -2.54 -0.04; Al(s) -4.52 0.83 -0.07; Ti(s) -2.33 -3.37 -1.38"}}, "notes": ["Whatever has over nine atoms other than H is in a wider cell than the rest. Each energy is taken against its own cell's clean slab."], "doubts": ["Some of these results are doubtful; see the notes after them."], "notes_on_the_results": {"doubts": ["AlH3Cl* is 0.11 eV higher in rev-vdW-DF2 in the lowest pose found with no bond past the usual limit.", "AlH2Cl* is 0.14 eV higher in rev-vdW-DF2 in the lowest pose found with no bond past the usual limit."]}, "run_times": ["a search for a fragment's poses with the learned potential PET-MAD (132 atoms): 841 s on 16 vCPUs (AMD EPYC).", "a search for a step's saddles with the learned potential PET-MAD (137 atoms): 3,503 s on 16 vCPUs (AMD EPYC).", "rev-vdW-DF2 search for a saddle and its ends in our DFT code, with the learned potential PET-MAD choosing the steps, 6 runs (137 atoms): 281 to 1,439 s each on 16 vCPUs (AMD EPYC, Intel Xeon).", "rev-vdW-DF2 relaxation of a slab in our DFT code (112 atoms): 58 s on 16 vCPUs (AMD EPYC).", "rev-vdW-DF2 single point on a slab in our DFT code, with a search for lower electronic states, 3 runs (112 to 137 atoms): 32 to 532 s each on 16 vCPUs (AMD EPYC).", "r²SCAN+rVV10 single point on a slab in our DFT code, with a search for lower electronic states, 2 runs (112 to 137 atoms): 96 to 157 s each on 16 vCPUs (AMD EPYC).", "optB88-vdW single point on a slab in our DFT code, with a search for lower electronic states, 2 runs (112 to 137 atoms): 53 to 60 s each on 16 vCPUs (AMD EPYC, Intel Xeon).", "RPBE single point on a slab in our DFT code, with a search for lower electronic states, 2 runs (112 to 137 atoms): 35 to 40 s each on 16 vCPUs (AMD EPYC).", "searches for saddles and their ends with a learned potential, and not DFT (137 atoms): 25 s on one shared H100.", "rev-vdW-DF2 force constants of an adsorbate by finite differences in our DFT code, 5 runs (137 atoms): 819 to 2,186 s each on 16 vCPUs (AMD EPYC, Intel Xeon)."]}